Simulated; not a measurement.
{"guest": "As", "face": "Al₃Sc(111)", "about": "As in place of Al, from the face inwards. That bears on whether it gathers at the face of a growing film of Al3Sc, or is buried in it. The face was cut from the crystal with a = 4.09 Å, with Al and Sc outermost.", "method": "Plane-wave PAW DFT in VASP 6.6.1, with its usual datasets at 450 eV. rev-vdW-DF2 made the structures, from the proposals of the learned potential PET-MAD. RPBE, BEEF-vdW and r²SCAN+rVV10 are single points on those, with all lengths scaled to each one's own lattice. The face is an ideal one, in a small cell with no other defect, and energies are electronic unless they say otherwise. The slab is Al54Sc18, 12.0 Å thick with its lowest 24 atoms held, in a cell of 0.87 nm² by 25.3 Å. Its k-mesh is 2×2 shifted for structures and 4×4 shifted for energies, which are extrapolated from a Gaussian smearing of 0.2 eV, and have a dipole correction. The slab's runs have no spin, and each state was tested for a magnet from one start in rev-vdW-DF2. Against rev-vdW-DF2's, lengths are +1.1% in RPBE, +0.1% in BEEF-vdW, -0.3% in r²SCAN+rVV10. The guest is counted from AsH3 less 3/2 H2, in the gas, and the atom that it replaces from solid Al, which needn't be in equilibrium with this compound.", "search": "One Al atom was replaced in each of 3 of its planes. At each site, PET-MAD relaxed 32 starts up to 1.5 Å off the site, and DFT the lowest one or two that stayed within 2.4 Å of it and left the other atoms on theirs. Any structure in which whole planes of the film had slid was set aside, even if lower, since these values are for the unfaulted film. The guest may be lower between the atoms, on top of the face, or where a neighbour has filled the site, none of which is sought here, and nor is any barrier.", "known_errors": ["Our check against measurements, mostly quoted ones, had only lone atoms in pure metals, with no halogen and only two on a lattice site. It added the interstitials' zero-point energies. For the deepest H's energy against the enthalpy of solution in the bulk, in 14 cases (H), rev-vdW-DF2 was off by a mean 0.11 eV (24% of their mean size), and by 21% in the changes between them, which met our mark. The first figure is 42% in RPBE, 52% in BEEF-vdW and 23% in r²SCAN+rVV10. For the face's state against the deepest, beside the enthalpy of segregation, in 15 cases (C, S, Si and H), rev-vdW-DF2 was off by a mean 0.29 eV (23% of their mean size), and by 56% in the changes between them, which missed our mark. The first figure is 25% in RPBE, 25% in BEEF-vdW and 30% in r²SCAN+rVV10. Those on a lattice site were off by 0.70 eV (50%) and 0.75 eV (79%), against measurements that we had marked beforehand as weak.", "In random samples, the differences between a case's states and tops moved by a mean 0.01 eV (1% of their mean size) and at most 0.10 eV, in 174 cases, with two more k-points each way in rev-vdW-DF2. Lone atoms' formation energies then moved by a mean 0.01 eV (1% of their mean size) and at most 0.14 eV, in 171 cases. The Bader charges' grid wasn't tested.", "Our DFT code, a second code with its own datasets, differed on the energies between states and tops by a mean 0.02 eV (1% of their mean size) and at most 0.14 eV, in 122 cases, and in r²SCAN+rVV10 by a mean 0.02 eV (1% of their mean size) and at most 0.15 eV, in 122 cases. It didn't repeat the formation energies.", "On lattice sites, a larger slab moved those differences in rev-vdW-DF2 by a mean 0.11 eV (13% of their mean size) and at most 0.53 eV, in 18 cases, and the formation energies by a mean 0.09 eV (5% of their mean size) and at most 0.59 eV, in 20 cases.", "Between the atoms, a larger slab moved those differences in rev-vdW-DF2 by a mean 0.08 eV (4% of their mean size) and at most 0.37 eV, in 9 cases, and the formation energies by a mean 0.05 eV (4% of their mean size) and at most 0.20 eV, in 9 cases.", "With three times the starts, on the same potential, 1 of 119 states and 1 of 15 tops were new or over 0.05 eV lower."], "sites": [{"site_under_the_outermost_atoms_Å": 0.0, "the_guest_lies": "in the site", "formation_energy_eV": {"rev-vdW-DF2": -1.77, "RPBE": -1.25, "BEEF-vdW": -1.61, "r²SCAN+rVV10": -1.66, "range": "0.52 eV, 33% of their mean size", "signs": "agree"}, "energy_over_that_at_4.9_Å_eV": {"rev-vdW-DF2": -0.88, "RPBE": -0.92, "BEEF-vdW": -0.99, "r²SCAN+rVV10": -1.0, "range": "0.12 eV, 13% of their mean size", "signs": "agree"}, "in_rev-vdW-DF2": {"move_off_the_site_Å": 0.07, "height_over_the_clean_face's_outermost_atoms_Å": -0.05, "nearest_neighbours_Å": {"Sc": [2.79, 2.79, 2.98], "Al": [2.96, 2.96, 2.97, 2.97, 3.06, 3.06]}, "bader_charge_e": -1.22, "largest_move_of_a_film_atom_Å": 0.11, "it_and_its_neighbours_Å": "As 0.00 0.00 -0.05; Sc 2.43 -1.37 -0.25; Sc -2.40 1.42 -0.25; Al -2.56 -1.48 -0.06; Al 0.00 -2.96 -0.06; Al 2.54 1.54 -0.05; Al 0.06 2.97 -0.05; Sc -0.80 -1.39 -2.56; Al 1.71 0.06 -2.59; Al -0.80 1.51 -2.59"}}, {"site_under_the_outermost_atoms_Å": 2.5, "the_guest_lies": "in the site", "formation_energy_eV": {"rev-vdW-DF2": -1.17, "RPBE": -0.58, "BEEF-vdW": -0.9, "r²SCAN+rVV10": -0.96, "range": "0.59 eV, 65% of their mean size", "signs": "agree"}, "energy_over_that_at_4.9_Å_eV": {"rev-vdW-DF2": -0.29, "RPBE": -0.25, "BEEF-vdW": -0.28, "r²SCAN+rVV10": -0.3, "range": "0.05 eV, 18% of their mean size", "signs": "agree"}, "in_rev-vdW-DF2": {"move_off_the_site_Å": 0.06, "height_over_the_clean_face's_outermost_atoms_Å": -2.55, "nearest_neighbours_Å": {"Sc": [2.71, 2.78, 2.79, 2.79], "Al": [2.9, 2.9, 3.0, 3.0, 3.06, 3.06, 3.13, 3.14]}, "bader_charge_e": -1.38, "largest_move_of_a_film_atom_Å": 0.19, "it_and_its_neighbours_Å": "As 0.00 0.00 -2.55; Sc 0.82 1.42 -0.40; Sc -0.79 -1.36 -4.85; Sc 2.45 -1.35 -2.58; Sc -2.39 1.45 -2.58; Al -2.51 -1.45 -2.48; Al 0.00 -2.90 -2.48; Al -0.81 1.54 -4.99; Al 1.74 0.07 -4.99; Al 2.64 1.54 -2.54; Al 0.01 3.06 -2.54; Al 0.84 -1.47 0.08; Al -1.70 -0.01 0.08"}}, {"site_under_the_outermost_atoms_Å": 4.9, "the_guest_lies": "in the site", "formation_energy_eV": {"rev-vdW-DF2": -0.89, "RPBE": -0.33, "BEEF-vdW": -0.62, "r²SCAN+rVV10": -0.66, "range": "0.56 eV, 90% of their mean size", "signs": "agree"}, "in_rev-vdW-DF2": {"move_off_the_site_Å": 0.03, "height_over_the_clean_face's_outermost_atoms_Å": -4.94, "nearest_neighbours_Å": {"Sc": [2.77, 2.8, 2.81, 2.81], "Al": [2.96, 2.96, 2.96, 2.96, 2.98, 2.98, 3.05, 3.05]}, "bader_charge_e": -1.38, "largest_move_of_a_film_atom_Å": 0.13, "it_and_its_neighbours_Å": "As 0.00 0.00 -4.94; Sc 0.81 1.40 -2.69; Sc -0.80 -1.39 -7.23; Sc 2.44 -1.40 -4.92; Sc -2.43 1.41 -4.92; Al -2.57 -1.48 -4.91; Al 0.00 -2.96 -4.91; Al -0.82 1.51 -7.35; Al 1.72 0.05 -7.35; Al 2.58 1.50 -4.95; Al 0.01 2.98 -4.95; Al 0.88 -1.50 -2.43; Al -1.74 0.02 -2.43"}}], "doubts": ["Some of these results are doubtful; see the notes after them."], "notes_on_the_results": {"doubts": ["The state at 0.0 Å may be a magnet, as its test with spin gave no usable energy."]}, "run_times": ["rev-vdW-DF2 single points on a crystal at several volumes in VASP, 2 runs (1 to 4 atoms): 364 to 396 s each on 16 vCPUs (AMD EPYC).", "RPBE single points on a crystal at several volumes in VASP, 2 runs (1 to 4 atoms): 19 to 30 s each on 16 vCPUs (AMD EPYC).", "BEEF-vdW single points on a crystal at several volumes in VASP, 2 runs (1 to 4 atoms): 347 to 408 s each on 16 vCPUs (AMD EPYC).", "r²SCAN+rVV10 single points on a crystal at several volumes in VASP, 2 runs (1 to 4 atoms): 100 to 170 s each on 16 vCPUs (AMD EPYC).", "a search with the learned potential PET-MAD, 4 runs (72 atoms): 45 to 78 s each on 16 vCPUs (AMD EPYC).", "rev-vdW-DF2 relaxation of a slab in VASP, with the learned potential PET-MAD choosing the steps, 5 runs (72 atoms): 397 to 589 s each on 16 vCPUs (AMD EPYC).", "rev-vdW-DF2 single point on a slab in VASP, with Bader's charges by critic2, 4 runs (72 atoms): 463 to 662 s each on 16 vCPUs (AMD EPYC, Intel Xeon).", "RPBE, BEEF-vdW and r²SCAN+rVV10 single points on a slab in VASP, 4 runs (72 atoms): 2,570 to 3,168 s each on 16 vCPUs (AMD EPYC, Intel Xeon).", "rev-vdW-DF2 test for spin in VASP, 4 runs (72 atoms): 422 to 878 s each on 16 vCPUs (AMD EPYC).", "rev-vdW-DF2 relaxation of a molecule, and its single points in four functionals, in VASP, 2 runs (2 to 4 atoms): 132 to 254 s each on 16 vCPUs (AMD EPYC)."]}